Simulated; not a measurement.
{"formula": "Pd6InSn", "space_group": "P4/mmm", "property": "electric field gradients and quadrupole couplings", "method": {"name": "r²SCAN", "program": "our DFT code", "known_error": "In our tests on 74 crystals, 83 quadrupole couplings of various elements lay typically 10% from the measured ones, and within 25% four times in five, though small ones can be far off."}, "notes": ["The gradients are for atoms at rest. Vzz is the tensor's principal value of largest size. A coupling is the size of eQVzz/h, for the isotope's tabulated quadrupole moment Q (Stone, IAEA, INDC(NDS)-0833, 2021). A site's number counts its element's sites in the structure's order.", "Spin–orbit coupling is left out, which can move the gradients at and beside In and Sn. In our tests it moved some heavy elements' by next to nothing, and Bi's in Bi₂Se₃ by over half."], "caution": "Some of these results are doubtful; see the notes after them.", "values": {"sites": {"Pd1": {"Vzz_1e21_V_per_m2": -5.67, "asymmetry": 0.0, "isotope": "105Pd", "quadrupole_coupling_size_MHz": 90.5, "highest_NQR_line_MHz": 27.1}, "Pd2": {"Vzz_1e21_V_per_m2": -6.94, "asymmetry": 0.0, "isotope": "105Pd", "quadrupole_coupling_size_MHz": 111, "highest_NQR_line_MHz": 33.2}, "Pd3": {"Vzz_1e21_V_per_m2": -6.5, "asymmetry": 0.0, "isotope": "105Pd", "quadrupole_coupling_size_MHz": 104, "highest_NQR_line_MHz": 31.1}, "In": {"Vzz_1e21_V_per_m2": 0.63, "asymmetry": 0.0, "Vzz_axis": "along c", "isotope": "115In", "quadrupole_coupling_size_MHz": 11.7, "highest_NQR_line_MHz": 1.95}, "Sn": {"Vzz_1e21_V_per_m2": -0.51, "asymmetry": 0.0}}}, "structure": {"cell": {"a": 4.001, "c": 7.998}, "sites": [["Pd", "1a", 0, 0, 0], ["Pd", "1b", 0, 0, 0.5], ["Pd", "4i", 0, 0.5, 0.2518], ["In", "1c", 0.5, 0.5, 0], ["Sn", "1d", 0.5, 0.5, 0.5]], "relaxed_in": "r²SCAN", "starting_structure": "a calculated one from the Alexandria database"}, "ground_state": {"method": "r²SCAN", "program": "our DFT code", "energy_above_hull_meV_per_atom": 17, "magnetic_order": "none"}, "notes_on_the_results": {"notes": ["At In, a coarser mesh of k-points changes the gradient by 7%.", "By Löwdin's projections, In's p orbital along the axis of Vzz holds 0.67 electrons, and the two across it 0.67 each on average. These counts move charge from anions to cations, so they compare only between sites with like neighbours, and to about 0.03 electron. In our tests an imbalance of under 0.2 electron followed the gradient poorly.", "The gradient at Pd1, Pd2 and Pd3 is what is left of large parts that cancel. In our repeats of gradients over 0.3 × 10²¹ V/m² that passed our other checks, our DFT code's and VASP's sizes differed by over a quarter at 3 of 36 sites of Pd and 12 of 55 of Pt.", "At Pd1, Pd2, Pd3 and Sn, a coarser mesh of k-points may change the gradient by up to a quarter, or by 0.04 × 10²¹ V/m² where it is small."]}, "run_times": {"this_property": ["Our DFT code, r²SCAN single point with electric field gradients (8 atoms, 3,072 k-points): 17 s on 16 vCPUs (AMD EPYC).", "Our DFT code, r²SCAN single point with electric field gradients (8 atoms, 1,440 k-points): 28 s on 4 vCPUs (AMD EPYC).", "Our DFT code, r²SCAN single point (8 atoms, 648 k-points): 21 s on 4 vCPUs (AMD EPYC).", "Together these used 7.8 vCPU-minutes."]}}